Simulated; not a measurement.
{"series": "addition to dangling bonds, as the cover of the other sites changes (reaction: SiH₂(g) → SiH₂*; crystal: Si; face: (001)-2×1 with rebonded SB steps; at two neighbouring rebonded atoms at a step's foot (bare Si and bare Si))", "what_changes": "the cover of the other sites", "about": "These values are gathered from the members' own records, and the series may have further members that aren't given here. A pair of members is compared in the methods that have both. The methods disagree on it if two put it in opposite orders, each by more than any stated margin, and it's otherwise too close to tell if one is within that margin. Signs are counted likewise. A percentage is null where the mean size is within the margin. Agreement between methods doesn't show that they're right.", "quantities": [{"quantity": "the largest rise on the whole way from the reactants to the products, any desorption included, in eV", "methods_and_checks": ["Plane-wave PAW DFT on slabs in the DFT code, with no zero-point terms. A learned potential proposed the structures, r²SCAN+rVV10 converged them, and any other method is a single point on those. This sort of step missed our check against measurements. Against the measured activation energy of acetylene's sticking on Si(001), with zero-point terms added and the lowest of our mechanisms, r²SCAN+rVV10 was 0.50 eV too low (311% of its size). On the same structures the error was 0.48 eV (302%) in HSE06-D3(BJ), 0.41 eV (255%) in rev-vdW-DF2, 0.01 eV (6%) in RPBE. An apparent activation energy of sticking is only a rough measure of the saddle's energy from the gas. RPBE has no dispersion term, so can put a state that dispersion binds, as it does a large adsorbed molecule, far too high. The methods' agreement is therefore also counted without it."], "members": [{"member": "H", "note": "No saddle was found. Its own record lists a doubt.", "r²SCAN+rVV10": 0.0}, {"member": "none", "note": "No saddle was found. Its own record lists a doubt.", "r²SCAN+rVV10": 0.0}]}, {"quantity": "the reaction energy, in eV", "methods_and_checks": ["Plane-wave PAW DFT on slabs in the DFT code, with no zero-point terms. A learned potential proposed the structures, r²SCAN+rVV10 converged them, and any other method is a single point on those. This sort of step missed our check against measurements. Against the measured activation energy of acetylene's sticking on Si(001), with zero-point terms added and the lowest of our mechanisms, r²SCAN+rVV10 was 0.50 eV too low (311% of its size). On the same structures the error was 0.48 eV (302%) in HSE06-D3(BJ), 0.41 eV (255%) in rev-vdW-DF2, 0.01 eV (6%) in RPBE. An apparent activation energy of sticking is only a rough measure of the saddle's energy from the gas. RPBE has no dispersion term, so can put a state that dispersion binds, as it does a large adsorbed molecule, far too high. The methods' agreement is therefore also counted without it."], "members": [{"member": "H", "note": "Its own record lists a doubt.", "r²SCAN+rVV10": -4.07, "HSE06-D3(BJ)": -4.12, "rev-vdW-DF2": -3.91, "RPBE": -3.57, "ωB97M-V": -4.0}, {"member": "none", "note": "Its own record lists a doubt.", "r²SCAN+rVV10": -4.04, "HSE06-D3(BJ)": -4.0, "rev-vdW-DF2": -3.58, "RPBE": -3.26}], "agreement": {"margin": 0.03, "all methods but RPBE": {"on_each_member's_sign": {"agree": 2, "disagree": 0}, "on_each_pair's_order": {"agree": 0, "disagree": 0, "too_close_to_tell": 1}}, "all methods": {"on_each_member's_sign": {"agree": 2, "disagree": 0}, "on_each_pair's_order": {"agree": 0, "disagree": 0, "too_close_to_tell": 1}}, "HSE06-D3(BJ) against r²SCAN+rVV10": {"on_each_member's_sign": {"agree": 2, "disagree": 0}, "on_each_pair's_order": {"agree": 0, "disagree": 0, "too_close_to_tell": 1}, "mean_difference": -0.005, "mean_absolute_difference_as_percent_of_the_mean_size": 1.1, "mean_absolute_difference_in_changes_between_members_as_percent_of_their_mean_size": 300.0}, "rev-vdW-DF2 against r²SCAN+rVV10": {"on_each_member's_sign": {"agree": 2, "disagree": 0}, "on_each_pair's_order": {"agree": 0, "disagree": 0, "too_close_to_tell": 1}, "mean_difference": 0.31, "mean_absolute_difference_as_percent_of_the_mean_size": 7.6, "mean_absolute_difference_in_changes_between_members_as_percent_of_their_mean_size": 1000.0}, "RPBE against r²SCAN+rVV10": {"on_each_member's_sign": {"agree": 2, "disagree": 0}, "on_each_pair's_order": {"agree": 0, "disagree": 0, "too_close_to_tell": 1}, "mean_difference": 0.64, "mean_absolute_difference_as_percent_of_the_mean_size": 15.8, "mean_absolute_difference_in_changes_between_members_as_percent_of_their_mean_size": 933.3}}}]}